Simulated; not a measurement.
{"formula": "La6SnP2Te3", "space_group": "C2/m", "property": "plasma frequency and Fermi velocity", "method": {"name": "r²SCAN+rVV10", "program": "The DFT code and BoltzTraP2 26.3.1", "known_error": "In our tests on 28 metals, its plasma frequencies missed the measured ones by 13% in the median and were mostly too high, most of all in the magnets Fe and FeSn, at 1.7 and 2.6 times the measured."}, "notes": ["BoltzTraP2 interpolated the bands from 1171 irreducible k-points. The sums over the Fermi surface are at 300 K, without spin–orbit coupling. The plasma frequency is Drude's, unscreened. All electrons are taken to have one mean free path λ, which isn't calculated. Correlations that make electrons heavier are left out."], "structure": {"cell": {"a": 19.666, "b": 4.45, "c": 9.065, "beta": 104.6}, "sites": [["La", "4i", 0.1663, 0, 0.106], ["La", "4i", 0.1742, 0, 0.5657], ["La", "4i", 0.4909, 0, 0.7506], ["Sn", "2a", 0, 0, 0], ["P", "4i", 0.3307, 0, 0.6631], ["Te", "2c", 0, 0, 0.5], ["Te", "4i", 0.3356, 0, 0.1688]], "relaxed_in": "r²SCAN+rVV10", "starting_structure": "a calculated one from the Alexandria database"}, "values": {"plasma_frequency_eV": 2.95, "rms_fermi_velocity_1e5_m_per_s": 5.12, "resistivity_times_mean_free_path_1e-16_ohm_m2": 30.1, "lowest_plasma_frequency_eV": 2.46, "highest_plasma_frequency_eV": 3.25, "resistivity_times_mean_free_path_along_best_axis_1e-16_ohm_m2": 24.9, "resistivity_times_mean_free_path_along_worst_axis_1e-16_ohm_m2": 39.9}, "ground_state": {"method": "r²SCAN+rVV10", "program": "dft", "energy_above_hull_meV_per_atom": 21, "magnetic_order": "none"}, "notes_on_the_results": {"notes": ["The plasma frequency is 3.25 eV along b, 3.08 at 18° from the normal to the bc plane and 2.46 at 18° from c, with a root mean square of 2.95. On their own k-mesh, these sums have 0.41 states per eV and atom at the Fermi level.", "The resistivity times λ is 24.9 × 10⁻¹⁶ Ω m² along b, 28.9 at 10° from [101] and 39.9 at 22° from c, with a harmonic mean of 30.1."]}, "run_times": {"this_property": ["r²SCAN+rVV10 single point with band energies, 7 runs (12 atoms, 135 k-points): from 17 s (bands at 60 k-points) to 81 s (bands at 1,171 k-points) on 16 vCPUs (AMD EPYC), summing to 4.4 min.", "BoltzTraP2, band interpolation and Boltzmann transport, 4 runs (12 atoms): from 3 s (4 bands, 60 irreducible k-points) to 7 s (5 bands, 1,171 irreducible k-points) on 4 vCPUs (AMD EPYC), summing to 17 s.", "Together these used 72 vCPU-minutes."]}}